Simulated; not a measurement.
{"formula": "K3Po2S", "space_group": "P-62m", "property": "relaxed structure and formation energy", "method": {"name": "r²SCAN+rVV10", "program": "our DFT code", "known_error": "On compounds with a large volume per atom in our tests, it missed measured formation enthalpies by 0.06 eV per atom and volumes by 1.7% on average."}, "notes": ["A learned potential took the relaxation's first steps, and DFT finished it. No distortion of lower symmetry was looked for, except any that an order of spins or orbitals brings, so the crystal may be unstable against one.", "The values with spin–orbit coupling rest on a further run, with no atom moved. All the others leave it out. In our tests on six compounds, our DFT code and VASP differed by 0.01 eV per atom on average in the coupling's effect on the formation energy.", "The hull is built from a list of measured and predicted phases of these elements, in the same method. Most of those were relaxed by a learned potential and then loosely by DFT, which in a few left the potential's cell as it was.", "Without spin–orbit coupling, which lowers free atoms of Tl, Pb, Bi and Po, the cohesive energy is too high.", "The density takes Po's mass number as 209.", "The states at the Fermi level are averaged over about 0.1 eV.", "A label such as K1 counts that element's sites, in the structure's order.", "Our list of phases has no other structure of this formula, so none was compared.", "Nearly all the compounds of Po from which the hull is built are copies of like elements' compounds, so a missing competing phase is likelier than usual.", "Polonium has no stable isotope, so this crystal is radioactive."], "values": {"formation_energy_eV_per_atom": -0.919, "energy_above_hull_meV_per_atom": 49, "cohesive_energy_eV_per_atom": 2.71, "band_gap_eV": 0.0, "states_at_fermi_level_per_eV_per_atom": 0.42, "unenhanced_sommerfeld_coefficient_mJ_per_K2_per_mol_of_atoms": 0.98, "density_g_per_cm3": 3.98, "volume_Å3_per_atom": 39.48, "magnetic_order": "none", "formation_energy_with_spin_orbit_eV_per_atom": -0.879, "band_gap_with_spin_orbit_eV": 0.0, "states_at_fermi_level_with_spin_orbit_per_eV_per_atom": 0.28, "dimensions_of_bonding": 3, "is_polar": false, "nearest_neighbours_Å": {"S–S": 2.15, "K–S": 3.13, "Po–Po": 3.17}, "neighbours": {"K1": "2 S at 3.42 Å and 4 Po at 3.66 Å", "K2": "2 S at 3.13 Å (40° apart) and 4 Po at 3.55 Å", "Po": "2 Po at 3.17 and 3.25 Å and 6 K (3 at 3.55 and 3 at 3.66 Å)", "S": "1 S at 2.15 Å and 6 K (3 at 3.13 and 3 at 3.42 Å)"}, "lowest_mixture_of_other_formulas": [{"formula": "K2Po3", "space_group": "Pnma", "share_of_atoms": 0.556, "formation_energy_eV_per_atom": -0.755, "structure_is_by_analogy": true}, {"formula": "K5S3", "space_group": "I4/m", "share_of_atoms": 0.444, "formation_energy_eV_per_atom": -1.234, "structure_is_by_analogy": true}], "energy_above_that_mixture_meV_per_atom": 49}, "structure": {"cell": {"a": 9.232, "c": 6.418}, "sites": [["K", "3f", 0.2893, 0, 0], ["K", "3g", 0.6821, 0, 0.5], ["Po", "4h", "1/3", "2/3", 0.2468], ["S", "2e", 0, 0, 0.3326]], "relaxed_in": "r²SCAN+rVV10", "before_relaxation": {"source": "a guess, made by putting other elements into another crystal's structure, with its cell estimated from like compounds, by learned potentials and a fit to DFT's volumes", "space_group": "P-62m", "cell": {"a": 9.264, "c": 6.511}, "sites": [["K", "3f", 0.2876, 0, 0], ["K", "3g", 0.6807, 0, 0.5], ["Po", "4h", "1/3", "2/3", 0.2429], ["S", "2e", 0, 0, 0.3347]]}}, "notes_on_the_results": {"notes": ["The formation energy is relative to bcc K, simple cubic Po and orthorhombic S₈.", "The relaxed crystal is itself among the listed phases, one built by analogy with a form of K₃Te₂S.", "No moments survive from a start with parallel spins."]}, "run_times": {"relaxation_and_ground_state": ["The learned potential PET-MAD, first guess at the structure, which DFT may not use (12 atoms): 13 s on 4 vCPUs (AMD EPYC).", "Our DFT code, r²SCAN+rVV10 single point, 3 runs (12 atoms): from 40 s (96 k-points, light settings) to 1.9 min (36 k-points, spin-polarised) on 4 vCPUs (Intel Xeon), summing to 4.0 min.", "Our DFT code, r²SCAN+rVV10 relaxation, 2 runs (12 atoms): 3.1 min (288 k-points, 6 steps) and 3.9 min (96 k-points, 12 steps) on 16 vCPUs (Intel Xeon).", "Our DFT code, r²SCAN+rVV10 single point with band energies (12 atoms, 150 k-points, bands at 68 k-points): 48 s on 16 vCPUs (Intel Xeon).", "Our DFT code, r²SCAN+rVV10 single point with density of states (12 atoms, 80 k-points, 640-point k-mesh for the density of states): 20 s on 16 vCPUs (Intel Xeon).", "Our DFT code, r²SCAN+rVV10+SOC single point with density of states (12 atoms, 80 k-points, 640-point k-mesh for the density of states): 4.3 min on 16 vCPUs (Intel Xeon).", "Together these used 3.6 vCPU-hours."]}}